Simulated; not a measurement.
{"formula": "VTe5", "space_group": "Cmcm", "property": "orbital make-up of the electronic states", "method": {"name": "r²SCAN+rVV10, with Löwdin's projections of the states", "program": "our DFT code", "known_error": "In our tests on 61 crystals, our DFT code and VASP agreed within 0.05 eV on a centre and 1 point on a share nine times in ten, but another choice of orbitals often changes a share by 10 to 60% of itself, and typically moves a centre by 0.1 eV, or by 0.3 for an early metal's d and 0.7 for a metal's p."}, "notes": ["Our DFT code projects the states on free atoms' orbitals, made orthogonal by Löwdin's method, and our own script averages over energy, so counts and shares are approximate.", "A shell's centre is the mean energy of the middle 80% of its filled states, over all its element's atoms, and its marks are the means around their 10% and 90% points. Its count includes its share of the bonds, so a formally empty shell has one too.", "Energies are from the Fermi level, and states are counted down to −17 eV. A shell may have gaps between its marks, so its centre is a mean and needn't be a level. Weight in a distant band can pull a mark far out, and the centre too.", "Densities of states are of both spins, and are converged to about 5%, except beside narrow peaks and in dips. Those at the Fermi level are averaged over about 0.1 eV, so beside a steep edge they take in its tail.", "The rest of the states lies in shells that aren't named, such as most elements' outer s, or in no orbital, as between the atoms. Most metals' empty p shells aren't projected on, so their neighbours' counts and shares take in part of that weight.", "These states are calculated without spin–orbit coupling, which would split Te 5p.", "The remaining notes are on the crystal's structure and ground state.", "r²SCAN+rVV10 can give a metal moments that are too large, or that the real one lacks, and can choose the wrong order."], "values": {"filled_shells": {"V 3d": {"electrons_per_atom": 3.9, "centre_eV": -2.02, "lower_mark_eV": -4.7, "upper_mark_eV": -0.9}, "Te 5s": {"electrons_per_atom": 1.9, "centre_eV": -11.72, "lower_mark_eV": -13.7, "upper_mark_eV": -7.3}, "Te 5p": {"electrons_per_atom": 4.1, "centre_eV": -3.43, "lower_mark_eV": -6.6, "upper_mark_eV": -1.3}}, "states_at_the_fermi_level_per_eV_per_atom": 0.12, "mean_states_per_eV_per_atom_in_ranges_from_the_fermi_level": {"−1.5 to 0 eV": 0.43, "−0.3 to 0 eV": 0.086, "0 to 0.3 eV": 0.36, "0 to 1.5 eV": 0.67}, "shares_at_the_fermi_level_percent": {"Te 5p": 73, "V 3d": 18, "Te 5s": 4, "the rest": 4}, "states_at_the_fermi_level_per_eV_per_atom_of_its_element": {"V 3d": 0.13, "Te 5s": 0.006, "Te 5p": 0.1}}, "structure": {"cell": {"a": 3.93, "b": 14.374, "c": 13.433}, "sites": [["V", "4c", 0, 0.1874, 0.25], ["Te", "4c", 0, 0.8297, 0.25], ["Te", "8f", 0, 0.2896, 0.0701], ["Te", "8f", 0, 0.4246, 0.6509]], "relaxed_in": "r²SCAN+rVV10", "starting_structure": "a calculated one from the Open Quantum Materials Database"}, "ground_state": {"method": "r²SCAN+rVV10", "program": "our DFT code", "energy_above_hull_meV_per_atom": 73, "magnetic_order": "antiferromagnetic"}, "notes_on_the_results": {"notes": ["Within 1.5 eV of the Fermi level the density of states, per eV and atom and averaged over about 0.1 eV, is highest (1.03) at the upper end of that range. Within 1.5 eV of the Fermi level it is lowest (0.073) at −0.10 eV."]}, "run_times": {"this_property": ["Our DFT code, r²SCAN+rVV10 single point with density of states (24 atoms, 81 k-points, 425-point k-mesh for the density of states, spin-polarised): 3.0 min on 16 vCPUs (AMD EPYC)."]}}